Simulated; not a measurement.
{"formula": "CaPtAl5", "space_group": "P4/mmm", "property": "Bader charges", "method": {"name": "r²SCAN, with Bader's analysis of the density", "program": "our DFT code", "known_error": "In our tests on over 100 crystals, our DFT code's and VASP's mean charges of an element differed by 0.01 e in the median, and by about 0.3 e at most, in perchlorates, where our DFT code's match a calculation with all the electrons."}, "notes": ["Sites are numbered by element in the order of the structure's list, and are given only where an element's atoms differ by 0.05 e or more.", "A Bader charge is not an oxidation state: in a salt it's usually smaller, and in an alloy it also counts how the atoms share the space.", "Our own script averages the atoms' charges, and gives any maximum of the density on a bond between two like atoms of a non-metal or metalloid to those atoms.", "Electrons between the atoms, as in an electride, count as an atom's unless the density has a maximum there.", "The values leave out spin–orbit coupling."], "structure": {"cell": {"a": 4.321, "c": 6.868}, "sites": [["Ca", "1a", 0, 0, 0], ["Pt", "1b", 0, 0, 0.5], ["Al", "1c", 0.5, 0.5, 0], ["Al", "4i", 0, 0.5, 0.2995]], "relaxed_in": "r²SCAN", "starting_structure": "a calculated one from the Alexandria database"}, "values": {"mean_charges_e": {"Ca": 1.15, "Pt": -4.6, "Al": 0.69}, "charges_of_unlike_sites_e": {"Al1": -0.46, "Al2": 0.98}, "mean_basin_volumes_Å3": {"Ca": 12.5, "Pt": 40.4, "Al": 15.1}}, "ground_state": {"method": "r²SCAN", "program": "our DFT code", "energy_above_hull_meV_per_atom": 95, "magnetic_order": "none"}, "run_times": {"this_property": ["Our DFT code, r²SCAN single point with Bader charges (7 atoms, 640 k-points): 17 s on 4 vCPUs (Intel Xeon)."]}}